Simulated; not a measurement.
{"series": "HfSSe (S–Hf–Se from the bottom) on one layer, antiparallel, on a common lattice", "what_changes": "the lower layer", "about": "These values are gathered from the members' own records, and the series may have further members that aren't given here. A pair of members is compared in the methods that have both. The methods disagree on it if two put it in opposite orders, each by more than any stated margin, and it's otherwise too close to tell if one is within that margin. Signs are counted likewise. A percentage is null where the mean size is within the margin. Agreement between methods doesn't show that they're right.", "quantities": [{"quantity": "the size of the change in the potential's step between the two hollow stackings, in mV", "methods_and_checks": ["Plane-wave PAW DFT in VASP, for free-standing layers with static nuclei, each in its method's own structure. Any values in HSE06 or the RPA are instead single points on the r²SCAN+rVV10 structures. Each layer's type of structure is assumed, and it may never have been made in that form. r²SCAN+rVV10's steps are 10% off measured ones in bilayers and 20% in thicker stacks, for BN and dichalcogenides. It puts MoS₂'s above those of WS₂, MoSe₂ and WSe₂, where the one study of all four puts it lowest. Barriers, binding energies and gaps weren't checked against measurements, and the one wall's width that was is 51% too large. "], "members": [{"member": "GaSe", "r²SCAN+rVV10": 18.8, "LDA": 26.0, "HSE06-D3(BJ)": 24.0}, {"member": "HfSSe (Se–Hf–S from the bottom)", "r²SCAN+rVV10": 27.3, "LDA": 78.4, "HSE06-D3(BJ)": 13.3}, {"member": "HfSSe (S–Hf–Se from the bottom)", "r²SCAN+rVV10": 79.5, "LDA": 156.8, "HSE06-D3(BJ)": 63.1}, {"member": "HfSe₂", "note": "In LDA a gap is under 0.15 eV, or closed. So small a gap is rough, since the k-mesh and the smearing can move it by a few hundredths of an eV or more. Its own record lists a doubt.", "r²SCAN+rVV10": 67.5, "LDA": 139.7, "HSE06-D3(BJ)": 51.5}, {"member": "HfS₂", "r²SCAN+rVV10": 48.9, "LDA": 111.6, "HSE06-D3(BJ)": 32.9}, {"member": "SnS₂", "r²SCAN+rVV10": 31.7, "LDA": 63.1, "HSE06-D3(BJ)": 19.6}, {"member": "ZrS₂", "r²SCAN+rVV10": 44.6, "LDA": 108.0, "HSE06-D3(BJ)": 28.3}], "agreement": {"margin": 1.0, "all methods": {"on_each_member's_sign": {"agree": 7, "disagree": 0}, "on_each_pair's_order": {"agree": 18, "disagree": 3}}, "LDA against r²SCAN+rVV10": {"on_each_member's_sign": {"agree": 7, "disagree": 0}, "on_each_pair's_order": {"agree": 20, "disagree": 1}, "mean_difference": 52.2, "mean_absolute_difference_as_percent_of_the_mean_size": 114.8, "mean_absolute_difference_in_changes_between_members_as_percent_of_their_mean_size": 108.8}, "HSE06-D3(BJ) against r²SCAN+rVV10": {"on_each_member's_sign": {"agree": 7, "disagree": 0}, "on_each_pair's_order": {"agree": 19, "disagree": 2}, "mean_difference": -12.2, "mean_absolute_difference_as_percent_of_the_mean_size": 30.2, "mean_absolute_difference_in_changes_between_members_as_percent_of_their_mean_size": 26.9}}}, {"quantity": "the barrier to sliding out of the lower hollow, in meV per cell"}, {"quantity": "the binding energy, in meV/Å²"}, {"quantity": "the spacing in the lower hollow, in Å", "methods_and_checks": ["Plane-wave PAW DFT in VASP, for free-standing layers with static nuclei, each in its method's own structure. Any values in HSE06 or the RPA are instead single points on the r²SCAN+rVV10 structures. Each layer's type of structure is assumed, and it may never have been made in that form. r²SCAN+rVV10's steps are 10% off measured ones in bilayers and 20% in thicker stacks, for BN and dichalcogenides. It puts MoS₂'s above those of WS₂, MoSe₂ and WSe₂, where the one study of all four puts it lowest. Barriers, binding energies and gaps weren't checked against measurements, and the one wall's width that was is 51% too large. "], "members": [{"member": "GaSe", "r²SCAN+rVV10": 3.155, "LDA": 2.931}, {"member": "HfSSe (Se–Hf–S from the bottom)", "r²SCAN+rVV10": 3.099, "LDA": 2.9}, {"member": "HfSSe (S–Hf–Se from the bottom)", "r²SCAN+rVV10": 3.147, "LDA": 2.939}, {"member": "HfSe₂", "note": "In LDA a gap is under 0.15 eV, or closed. So small a gap is rough, since the k-mesh and the smearing can move it by a few hundredths of an eV or more. Its own record lists a doubt.", "r²SCAN+rVV10": 3.151, "LDA": 2.947}, {"member": "HfS₂", "r²SCAN+rVV10": 3.091, "LDA": 2.893}, {"member": "SnS₂", "r²SCAN+rVV10": 3.048, "LDA": 2.81}, {"member": "ZrS₂", "r²SCAN+rVV10": 3.076, "LDA": 2.872}], "agreement": {"margin": 0.005, "all methods": {"on_each_member's_sign": {"agree": 7, "disagree": 0}, "on_each_pair's_order": {"agree": 17, "disagree": 1, "too_close_to_tell": 3}}, "LDA against r²SCAN+rVV10": {"on_each_member's_sign": {"agree": 7, "disagree": 0}, "on_each_pair's_order": {"agree": 18, "disagree": 1, "too_close_to_tell": 2}, "mean_difference": -0.211, "mean_absolute_difference_as_percent_of_the_mean_size": 6.8, "mean_absolute_difference_in_changes_between_members_as_percent_of_their_mean_size": 33.0}}}, {"quantity": "the gap in the hollow that is lower in r²SCAN+rVV10, in eV", "methods_and_checks": ["Plane-wave PAW DFT in VASP, for free-standing layers with static nuclei, each in its method's own structure. Any values in HSE06 or the RPA are instead single points on the r²SCAN+rVV10 structures. Each layer's type of structure is assumed, and it may never have been made in that form. r²SCAN+rVV10's steps are 10% off measured ones in bilayers and 20% in thicker stacks, for BN and dichalcogenides. It puts MoS₂'s above those of WS₂, MoSe₂ and WSe₂, where the one study of all four puts it lowest. Barriers, binding energies and gaps weren't checked against measurements, and the one wall's width that was is 51% too large. "], "members": [{"member": "GaSe", "r²SCAN+rVV10": 1.053, "LDA": 0.638, "HSE06": 1.463}, {"member": "HfSSe (Se–Hf–S from the bottom)", "r²SCAN+rVV10": 1.093, "LDA": 0.424, "HSE06": 1.482}, {"member": "HfSSe (S–Hf–Se from the bottom)", "r²SCAN+rVV10": 1.057, "LDA": 0.39, "HSE06": 1.462}, {"member": "HfSe₂", "note": "In LDA a gap is under 0.15 eV, or closed. So small a gap is rough, since the k-mesh and the smearing can move it by a few hundredths of an eV or more. Its own record lists a doubt.", "r²SCAN+rVV10": 0.814, "LDA": 0.171, "HSE06": 1.157}, {"member": "HfS₂", "r²SCAN+rVV10": 0.941, "LDA": 0.265, "HSE06": 1.348}, {"member": "SnS₂", "r²SCAN+rVV10": 0.877, "LDA": 0.39, "HSE06": 1.335}, {"member": "ZrS₂", "r²SCAN+rVV10": 0.856, "LDA": 0.299, "HSE06": 1.259}]}]}